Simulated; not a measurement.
{"step": "Al(C2H5)3* → Al(C2H5)2* + C2H5*", "covered_by": "dmap*, 2 in the cell, or 1.1 a nm²", "abbreviations": {"dmap": "1-dimethylamino-2-propoxide, C5H12NO"}, "face": "θ-CuAl₂(001)", "about": "Part of a network of reactions for the thermal atomic layer deposition of CuAl2 on itself. The slab was cut from the crystal at rev-vdW-DF2's lattice (a = 6.044, c = 4.870 Å), and is 7.1 Å thick, with its lowest 55% of atoms held and Al outermost. In rev-vdW-DF2 it had the lowest surface energy of 29 endings of 9 low-index faces that aren't polar, each in its smallest cell, at chemical potentials midway between those of the film's equilibria with its two neighbouring solids. In rev-vdW-DF2's tests of this slab with Cl, CO and an adatom, a finer k-mesh than the energies' moved an energy of adsorption by up to 0.07 eV (5.8%), a wider cell (where the site was the same) by 0.02 eV (1.8%), and more held layers by 0.10 eV (8.0%), where the percentages are of those energies' mean size. The film is taken to be this form of the crystal, though it may grow in another, or be amorphous.", "method": "Plane-wave PAW DFT in our DFT code. rev-vdW-DF2 made the structures and vibrations, from starts that learned potentials proposed, and r²SCAN+rVV10, optB88-vdW and RPBE are single points on those structures. optB88-vdW is close kin to rev-vdW-DF2, so their agreement shows little. RPBE has no dispersion, so it binds large fragments too weakly, to the slab and to each other. A star marks what is adsorbed. Energies are electronic, with no zero-point energy unless they say so. PET-MAD ran with D3 dispersion. The slab is Al80Cu30, with its lowest 60 atoms held, in a cell of 1.83 nm² by 25 Å, with a dipole correction. Its k-mesh is 2×2 shifted for structures and 3×3 for energies, which are extrapolated from a Gaussian smearing of 0.2 eV. Each energy had a search for lower electronic states. rev-vdW-DF2's also tested for a magnet, and the other methods have spin only where it found one. In a bond or a structure the slab's atoms are marked (s) and the layer's (l), and z is from the slab's highest atom under the layer alone. Atoms count as bonded within 1.22 times the sum of their covalent radii plus 0.1 Å, and hollows of different stacking aren't told apart. Wavenumbers are with the slab held still, so by the reduced mass the stretch of a bond to one of its atoms is too low, by up to about half where that atom is much the lighter. The layer is held still too, so the stretch of a heavy atom's bond to one of its light atoms can be several times too low. The layer's copies are spectators, and whatever the equation names is added to them. Every structure has that same count, which stay whole on the slab but are arranged anew, and its energy is taken against the layer alone, as its own search arranged it, which needn't be the lowest way. What is added can squeeze the spectators into the rest of a small cell, which can cost more than on a wide face at this coverage. Only a metal atom that is added, bare or in a complex, may bond to spectators, and not if one of its ligands is their like. Any other bond to one counts as another species, and so as another step. Whether such a layer would form, or last at a process's temperature, isn't tested here. Each reactant and product is at its lowest found, in a cell of its own with the whole layer. But Al(C2H5)3* was sought by landing the free molecule, so a lower form may lie behind a barrier. A path may pass through such a form, and the values still count from the given one.", "the_layer_alone_in_rev-vdW-DF2": {"copies_by_their_bonds": {"N to 1 Al; O to 2 Al": 2}, "it_rebuilds_the_face": "It moves atoms of the slab by up to about 0.8 Å."}, "search": "The learned potential PET-MAD began 18 scans and 40 guesses with the bonds half made, tried tops in 80 further arrangements of the spectators, and refined the lowest. DFT tried 3 of its lowest paths, and a lower one may exist. Moves between sites, of the spectators too, are taken to be faster than the step.", "known_errors": ["Against 15 barriers of small molecules on Ru, Rh, Ir and NiAl, derived from measurements (three are those of functionals that match molecular beams, one of them RPBE), the mean absolute error was 0.41 eV (46% of the mean size) in rev-vdW-DF2, 0.50 (55%) in r²SCAN+rVV10, 0.35 (39%) in optB88-vdW and 0.16 (18%) in RPBE. On average rev-vdW-DF2 put the 7 from the gas 0.56 eV (77%) too low, the 5 splittings on the surface 0.29 eV (31%) too low and the 3 recombinations 0.28 eV (22%) too high. In rev-vdW-DF2, 29 differences between them of over 0.2 eV (0.87 on average) were 58% off, and 86% had the right sign. So rev-vdW-DF2 missed our pass mark (0.2 eV and 25%, with differences under 50% off and 85% right in sign). RPBE met it. Trends between faces are barely tested. No measured case had a halogen, a precursor or a large ligand, or was on Mo or a silicide.", "In all 26 whole reactions that were checked against tabulated enthalpies (of metal halides, carbonyls and RuO₄), all four methods put the way from the gaseous precursor to the film too far uphill, by a mean 1.6 to 1.9 eV a molecule (47% to 57% of the mean size). Their spread doesn't show this error, and how it's shared among the steps is unknown.", "That check is of clean faces. Among spectators only two values were checked, water's binding among O on Ru and CO's barrier to burning among O on Rh (with 0.44 of a layer, against the measured 0.5), and the mean absolute error was 0.18 eV (20% of the mean size) in rev-vdW-DF2, 0.33 (37%) in r²SCAN+rVV10, 0.18 (21%) in optB88-vdW and 0.27 (30%) in RPBE. These are too few for a pass.", "A lower arrangement may exist. A fragment that is no step's reactant has seldom had such a start.", "Of 161 random states and tops on covered faces, a search twice as long from another seed found one lower by over 0.1 eV for 29 (18%), by 1.12 eV at most, and only a higher one for 25. It found one for 1 of the 2 that had none.", "In 14 random cases with no spin in the narrower cells, VASP's r²SCAN+rVV10 gave the saddles' heights over their two ends within 0.008 eV of this program's on average (1.0% of their mean size), and 0.04 eV at worst."], "outcome": "The top is a saddle that was converged on DFT's forces, with a negative curvature along its mode. DFT relaxations from its two sides gave the structures before and after it. Those could stop at 0.05 eV/Å, so either may be a shelf and no true minimum. The saddle's mode hardly changes the reacting Al–C distance, so it's mainly another motion, such as a turn, a slide or an approach to the slab.", "top_above_the_reactants_eV": {"covered": {"rev-vdW-DF2": 0.24, "r²SCAN+rVV10": 0.17, "optB88-vdW": 0.31, "RPBE": 0.41, "range": "0.24 eV, 85% of their mean size (0.14 eV without RPBE)"}, "clean": {"rev-vdW-DF2": 0.15, "r²SCAN+rVV10": 0.05, "optB88-vdW": 0.23, "RPBE": 0.27}}, "top_above_the_free_molecule_eV": {"covered": {"rev-vdW-DF2": -1.07, "r²SCAN+rVV10": -1.14, "optB88-vdW": -1.2, "RPBE": 0.48, "range": "1.68 eV, 173% of their mean size (0.13 eV without RPBE)", "signs": "differ, but only by RPBE's"}, "clean": {"rev-vdW-DF2": -1.08, "r²SCAN+rVV10": -1.29, "optB88-vdW": -1.07, "RPBE": 0.25}}, "rise_of_the_top_from_the_clean_face_eV": {"rev-vdW-DF2": 0.01, "r²SCAN+rVV10": 0.15, "optB88-vdW": -0.13, "RPBE": 0.23, "range": "0.36 eV, 277% of their mean size (0.28 eV without RPBE)", "signs": "differ"}, "entrance": "PET-MAD pressed the molecule through the layer onto the slab and lifted it off in several ways, and DFT relaxed only the highest point of the lowest one or two, with the height of its centre held and springs that keep its bonds from stretching far, which can raise it. A point whose layer then moved by over 0.8 Å is passed over, so the easiest way in may be lower. It lay 5.9 Å from the slab, and at -0.14 eV against the free molecule in rev-vdW-DF2. So no clear barrier over the gas was seen, but the potential may hide one further in.", "rates": {"about": "By transition-state theory, at kT/h over the highest in free energy of the top and the two sides, with no tunnelling, diffusion or count of equivalent paths. Where two fragments meet, a constant is per site, and is to be multiplied by both coverages. The adsorbate's atoms vibrate harmonically on a rigid slab, with imaginary modes and those under 50 cm⁻¹ raised to that, which understates the entropy of what is loosely bound. They leave out the layer's own vibrations and the entropy of its arrangements. The products apart have no energy here, so no rise to them is counted.", "°C": [200, 300, 400], "forward": {"rev-vdW-DF2_zero_point_change_to_the_top_eV": -0.01, "rev-vdW-DF2_prefactor_over_the_top_at_300_°C_per_s": "9.8e+11", "log10_rate_constant_per_s": {"rev-vdW-DF2": [9.5, 9.9, 10.2], "r²SCAN+rVV10": [10.3, 10.6, 10.8], "optB88-vdW": [8.7, 9.3, 9.7], "RPBE": [7.7, 8.5, 9.0], "range": [2.6, 2.1, 1.8], "range_without_RPBE": [1.6, 1.3, 1.1]}}, "from_the_gas": {"about": "Of an ideal gas that is trapped at every collision, and then either leaves or takes this step, on 15 sites a nm². It assumes a free way to where the path begins, which may be a ready hole in the layer, so the real chance may be orders of magnitude lower.", "collisions_per_site_and_s_at_10_Pa": [7600.0, 6900.0, 6300.0], "log10_chance_per_collision_if_the_way_in_is_free": {"rev-vdW-DF2": [0.0, 0.0, 0.0], "r²SCAN+rVV10": [0.0, 0.0, 0.0], "optB88-vdW": [0.0, 0.0, 0.0], "RPBE": [-11.7, -10.7, -10.0], "range": [11.7, 10.7, 10.0], "range_without_RPBE": [0.0, 0.0, 0.0]}}}, "in_rev-vdW-DF2": {"apart": {"Al(C2H5)3*": "Al to 2 Al; C to 1 Al"}, "along_the_path": {"before": {"eV_against_the_top_on_the_structures_mesh": -0.18, "parting_Al1–C2_Å": 2.31, "bonded": "Al to 2 Al; C to 1 Al"}, "top": {"eV_against_the_top_on_the_structures_mesh": 0.0, "parting_Al1–C2_Å": 2.21, "bonded": "Al to 2 Al; C to 1 Al"}, "after": {"eV_against_the_top_on_the_structures_mesh": -0.17, "parting_Al1–C2_Å": 3.36, "bonded": "Al to 3 Al and 1 Cu; C to 1 Al (×2)"}}, "at_the_top": {"bonds_to_the_slab_Å": {"Al1–Al(s)": [2.76, 2.77], "C2–Al(s)": [2.28]}, "own_bonds_Å": {"Al1–C2": 2.21, "C2–C5": 1.53, "Al1–C9": 2.02, "C9–C12": 1.53, "Al1–C16": 2.03, "C16–C19": 1.53}, "bader_charge_e": -0.58, "bader_charges_e": {"Al1": 1.86, "C2": -0.82, "C5": 0.02, "C9": -0.62, "C12": 0.02, "C16": -0.59, "C19": 0.02}, "work_function_eV": {"the_layer_alone": 2.5, "with_it": 2.64}, "wavenumbers_cm-1": "30 64 67 82 93 96 106 118 127 143 153 164 190 205 232 245 266 296 366 469 499 526 567 614 876 882 897 916 934 935 982 987 1000 1133 1154 1166 1191 1204 1210 1348 1349 1351 1370 1381 1388 1421 1426 1433 1435 1441 1445 2859 2862 2864 2871 2886 2890 2891 2893 2915 2936 2937 2939 2945 2959 2995", "to_the_nearest_spectators_Å": ["H18–H(l) 2.21", "H10–H(l) 2.59"], "structure_Å": "Al1 0.00 0.00 1.72; C2 -0.17 -2.17 2.09; H3 0.50 -2.98 1.74; H4 0.46 -1.74 2.91; C5 -1.44 -2.76 2.72; H6 -2.17 -1.97 2.98; H7 -1.95 -3.44 2.02; H8 -1.22 -3.33 3.63; C9 1.64 0.60 2.73; H10 1.97 1.58 2.35; H11 1.21 0.82 3.73; C12 2.86 -0.31 2.91; H13 3.60 0.10 3.62; H14 2.58 -1.31 3.29; H15 3.38 -0.46 1.95; C16 -1.58 0.68 2.80; H17 -1.54 0.06 3.72; H18 -2.54 0.44 2.31; C19 -1.54 2.16 3.18; H20 -0.60 2.42 3.70; H21 -2.37 2.45 3.85; H22 -1.60 2.81 2.29; Al(s) -1.09 1.32 -0.45; Al(s) -0.54 -1.96 -0.14; H(l) -4.62 -0.30 2.23; H(l) 3.17 3.88 2.35"}}, "notes": ["Some of the clean face's values are from a cell of another width."], "doubts": ["Some of these results are doubtful; see the notes after them."], "notes_on_the_results": {"doubts": ["On PET-MAD 6 of 56 starts of Al(C2H5)3* broke up, so it may split where it reaches the slab, as most of those starts put it in a ready hole in the layer. Its state is only the lowest that stayed whole.", "On a rigid slab the saddle has no imaginary mode, so its lowest one is left out of the rates."]}, "run_times": ["a search for a fragment's layers with the learned potential PET-MAD (300 atoms): 11,188 s on 16 vCPUs (AMD EPYC).", "anneals by molecular dynamics, and relaxations with a learned potential, and not DFT (148 atoms): 99 s on one shared H100.", "relaxations with a learned potential, and not DFT (148 atoms): 2 s on one shared H100.", "rev-vdW-DF2 relaxation of a slab in our DFT code, 5 runs (148 atoms): 254 to 1,098 s each on 16 vCPUs (AMD EPYC, Intel Xeon).", "rev-vdW-DF2 single point on a slab in our DFT code, with a search for lower electronic states, 4 runs (148 to 170 atoms): 111 to 445 s each on 16 vCPUs (AMD EPYC, Intel Xeon).", "a search for a fragment's poses with the learned potential PET-MAD (132 atoms): 2,181 s on 16 vCPUs (AMD EPYC).", "a search for a step's saddles with the learned potential PET-MAD, 2 runs (132 to 170 atoms): 1,616 to 2,382 s each on 16 vCPUs (AMD EPYC).", "a search for a fragment's poses among spectators with the learned potential PET-MAD (170 atoms): 1,608 s on 16 vCPUs (AMD EPYC).", "rev-vdW-DF2 search for a saddle and its ends in our DFT code, with the learned potential PET-MAD choosing the steps (170 atoms): 1,408 s on 16 vCPUs (AMD EPYC).", "r²SCAN+rVV10 single point on a slab in our DFT code, with a search for lower electronic states, 2 runs (148 to 170 atoms): 395 to 509 s each on 16 vCPUs (Intel Xeon).", "optB88-vdW single point on a slab in our DFT code, with a search for lower electronic states, 2 runs (148 to 170 atoms): 98 to 352 s each on 16 vCPUs (AMD EPYC, Intel Xeon).", "RPBE single point on a slab in our DFT code, with a search for lower electronic states, 2 runs (148 to 170 atoms): 102 to 221 s each on 16 vCPUs (AMD EPYC, Intel Xeon).", "rev-vdW-DF2 force constants of an adsorbate by finite differences in our DFT code, 4 runs (170 atoms): 704 to 2,743 s each on 16 vCPUs (AMD EPYC, Intel Xeon)."]}